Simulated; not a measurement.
{"formula": "ZrCuSi", "space_group": "Pnma", "property": "surface energy and work function", "of": {"face": "(1 0 0)", "termination": "half a plane of Zr, with half a plane of Zr at 0.10 Å and Cu at 1.18 Å beneath it as cut"}, "method": {"name": "r²SCAN on a slab", "program": "dft", "known_error": "In our r²SCAN tests, work functions were 0.2 eV too low on average and up to 0.7 (37 faces of 16 crystals), and five elements' mean surface energies within 21% of measurement; compounds' are untested."}, "notes": ["The surface stress is rough: in our test on one face of a metal, it went from 0.8 to 1.9 N/m with the mesh and the thickness.", "The cut isn't flat, but goes round some atoms.", "The cut breaks 21.1 Zr–Cu (2.82 to 2.99 Å), 17.6 Zr–Si (2.78 to 2.82 Å), 7.0 Cu–Si (2.56 Å) and 7.0 Zr–Zr (3.35 Å) bonds per nm², for the two new faces together.", "The slab is bare and stoichiometric. A learned potential (PET-OMat) chose its cut and starting positions, from which r²SCAN relaxed it. A reconstruction may have been missed, and no other thickness was tried."], "values": {"surface_energy_J_per_m2": 2.24, "work_function_eV": 3.79, "tensile_surface_stress_averaged_over_directions_N_per_m": 1.7, "outer_atoms_move_out_from_slab_middle_A": {"Zr": -0.14}}, "structure": {"cell": {"a": 6.508, "b": 3.928, "c": 7.242}, "sites": [["Zr", "4c", 0.0079, 0.25, 0.196], ["Cu", "4c", 0.1728, 0.25, 0.5775], ["Si", "4c", 0.2807, 0.25, 0.9014]], "relaxed_in": "r²SCAN", "starting_structure": "a calculated one from the Materials Project", "slab": {"atoms": 48, "thickness_A": 13.0, "surface_cell": {"a": 3.93, "b": 14.48, "gamma": 90.0}}}, "ground_state": {"method": "r²SCAN", "program": "dft", "energy_above_hull_meV_per_atom": 0, "magnetic_order": "none"}, "run_times": {"this_property": ["The learned potential PET-OMat, first guess at the structure, which DFT may not use (12 atoms): 12 s on 4 vCPUs (AMD EPYC).", "The learned potential PET-OMat, screening and relaxations of candidate slabs, 4 runs (at most 112 atoms): from 43 s (1 face) to 2.9 min (13 faces) on 16 vCPUs, summing to 5.4 min.", "r²SCAN relaxation in a fixed cell, 3 runs (cell with vacuum): from 34 s (24 atoms, 60 k-points, 5 steps) to 93 s (48 atoms, 30 k-points, 7 steps) on 16 vCPUs (AMD EPYC), summing to 2.9 min.", "r²SCAN single point, 6 runs: from 22 s (12 atoms, 1,134 k-points) to 68 s (48 atoms, 56 k-points, cell with vacuum) on 16 vCPUs (AMD EPYC), summing to 3.9 min.", "Together these used 3.3 vCPU-hours.", "These runs were for 3 cuts of its faces together."]}}